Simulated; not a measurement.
{"formula": "Ca8PdAu2", "space_group": "Cm", "property": "orbital make-up of the electronic states", "method": {"name": "r²SCAN, with Löwdin's projections of the states", "program": "our DFT code", "known_error": "In our tests on 61 crystals, our DFT code and VASP agreed within 0.05 eV on a centre and 1 point on a share nine times in ten, but another choice of orbitals often changes a share by 10 to 60% of itself, and typically moves a centre by 0.1 eV, or by 0.3 for an early metal's d and 0.7 for a metal's p."}, "notes": ["Our DFT code projects the states on free atoms' orbitals, made orthogonal by Löwdin's method, and our own script averages over energy, so counts and shares are approximate.", "A shell's centre is the mean energy of the middle 80% of its filled states, over all its element's atoms, and its marks are the means around their 10% and 90% points. Its count includes its share of the bonds, so a formally empty shell has one too.", "Energies are from the Fermi level, and states are counted down to −12 eV. A shell may have gaps between its marks, so its centre is a mean and needn't be a level. Weight in a distant band can pull a mark far out, and the centre too.", "Densities of states are of both spins, and are converged to about 5%, except beside narrow peaks and in dips. Those at the Fermi level are averaged over about 0.1 eV, so beside a steep edge they take in its tail.", "The empty d shell of Ca is projected on for the shares, and not for the counts.", "The d shell of Ca is wide enough to take in part of the neighbours' states, so its weight at the Fermi level can be too high.", "These states are calculated without spin–orbit coupling, which would split Au 5d."], "caution": "Some of these results are doubtful; see the notes after them.", "values": {"filled_shells": {"Pd 4d": {"electrons_per_atom": 9.7, "centre_eV": -3.0, "lower_mark_eV": -3.1, "upper_mark_eV": -2.9}, "Au 5d": {"electrons_per_atom": 9.8, "centre_eV": -4.87, "lower_mark_eV": -5.1, "upper_mark_eV": -4.6}}, "states_at_the_fermi_level_per_eV_per_atom": 0.69, "mean_states_per_eV_per_atom_in_ranges_from_the_fermi_level": {"−1.5 to 0 eV": 0.48, "−0.3 to 0 eV": 0.59, "0 to 0.3 eV": 0.79, "0 to 1.5 eV": 1.04}, "shares_at_the_fermi_level_percent": {"Ca 3d": 55, "Pd 4d": 1, "Au 5d": 1, "the rest": 42}, "states_at_the_fermi_level_per_eV_per_atom_of_its_element": {"Ca 3d": 0.53, "Pd 4d": 0.08, "Au 5d": 0.038}}, "structure": {"cell": {"a": 8.865, "b": 13.166, "c": 6.456, "beta": 109.86}, "sites": [["Ca", "2a", 0, 0, 0], ["Ca", "2a", 0.2908, 0, 0.6217], ["Ca", "4b", 0.1366, 0.2936, 0.7935], ["Ca", "4b", 0.3493, 0.3703, 0.392], ["Ca", "4b", 0.435, 0.1326, 0.1854], ["Pd", "2a", 0.6395, 0, 0.0064], ["Au", "4b", 0.1528, 0.1851, 0.326]], "relaxed_in": "r²SCAN", "starting_structure": "a calculated one from the Alexandria database"}, "ground_state": {"method": "r²SCAN", "program": "our DFT code", "energy_above_hull_meV_per_atom": 80, "magnetic_order": "none"}, "notes_on_the_results": {"notes": ["Within 1.5 eV of the Fermi level the density of states, per eV and atom and averaged over about 0.1 eV, is highest (1.25) at +0.95 eV. Within 1.5 eV of the Fermi level it is lowest (0.37) at −1.25 eV.", "The rest of the states lies in shells that aren't named, such as most elements' outer s, or in no orbital, as between the atoms. At the Fermi level it is so large that the named shells are a poor description. Most metals' empty p shells aren't projected on, so their neighbours' counts and shares take in part of that weight."]}, "run_times": {"this_property": ["Our DFT code, r²SCAN single point with density of states, 2 runs (11 atoms, 150 k-points, 1,100-point k-mesh for the density of states): 2.5 to 4.3 min each on 16 vCPUs (Intel Xeon).", "Of these, the runs added for the analysis of the shells (methods run: r²SCAN) used 40 vCPU-minutes.", "Of these, the runs added for the analysis of the Fermi level (methods run: r²SCAN) used 69 vCPU-minutes.", "A calculation may also rest on runs that weren't added for it."]}}